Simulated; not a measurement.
{"formula": "Li2Pt3B", "space_group": "P4_332", "property": "relaxed structure and ground state", "method": {"name": "PBE0", "program": "dft", "in_general": "The crystal is relaxed with density functional theory in a plane-wave PAW code, using PBE0, a hybrid functional with a quarter of exact exchange, with spin. DFT starts from a learned potential's guess (PET-MAD or PET-OMat) where that lies near the starting structure, and from the starting structure too where the guess goes far. A few collinear magnetic orders are tried wherever a moment survives, and the relaxation keeps the starting symmetry unless such an order lowers it. All this is at 0 K, for perfectly ordered crystals, without zero-point energy, spin–orbit coupling, a Hubbard U or long-range dispersion forces. Here r²SCAN relaxes each crystal first and searches its magnetic orders. PBE0 then relaxes it again on a coarser k-mesh, and its energy is corrected to the usual mesh by the change that r²SCAN shows between the two. In HSE06, where we tested it, that leaves an error of about 2 meV per atom in an insulator, and up to 20 in a metal. Where both functionals give a crystal no moments and a gap of over 0.15 eV, and r²SCAN shows that the coarser mesh displaces its structure, that is corrected in the same way."}, "notes": ["PBE0 began from r²SCAN's result, and ran on a coarser k-mesh. Its energy is corrected to the usual mesh by the change that r²SCAN shows between the two, which in a metal leaves it uncertain by 5 to 20 meV per atom."], "structure": {"cell": {"a": 6.781}, "sites": [["Li", "8c", 0.4452, 0.4452, 0.4452], ["Pt", "12d", 0.125, 0.6906, 0.5594], ["B", "4a", 0.125, 0.125, 0.125]], "relaxed_in": "PBE0", "starting_structure": "a measured one from the Crystallography Open Database", "before_relaxation": {"space_group": "P4_332", "cell": {"a": 6.755}, "sites": [["Li", "8c", 0.457, 0.457, 0.457], ["Pt", "12d", 0.125, 0.6921, 0.5579], ["B", "4a", 0.125, 0.125, 0.125]]}}, "values": {"volume_Å3_per_atom": 12.99, "density_g_per_cm3": 12.99, "formation_energy_eV_per_atom": -0.646, "band_gap_eV": 0.0, "magnetic_order": "none"}, "measured": ["Measured at an unlisted temperature: a = 6.755 Å (Eibenstein and Jung, Journal of Solid State Chemistry, 1997; COD 1511225). The relaxed volume is 1.2% larger. In the measured cell, the relaxed fractional coordinates put every atom within 0.14 Å of its measured place. One Pt atom's 2 nearest Li in the measured crystal lie at a mean of 2.63 Å, and in the relaxed one the same atoms lie at a mean of 2.75 Å. Either the calculation or the measurement may be at fault, since published coordinates are often much less sure than the cell."], "notes_on_the_results": {"notes": ["Relaxed Li₂Pt₃B: space group P4_332, 24 atoms in the primitive cell, 12.99 Å³ per atom, 12.99 g/cm³", "Neighbours: Li has 3 Li at 2.58 Å and 9 Pt (3 at 2.75, 3 at 2.81 and 3 at 2.84 Å). Pt has 2 B at 2.15 Å (149° apart), 6 Li (2 at 2.75, 2 at 2.81 and 2 at 2.84 Å) and 4 Pt at 2.77 Å. B has 6 Pt at 2.15 Å.", "Formation energy: −0.646 eV per atom, from bcc Li (space group Im-3m), fcc Pt (space group Fm-3m, ferromagnetic in the lowest state that our search found in PBE0, unlike the real metal) and α-rhombohedral B (space group R-3m).", "Magnetism: no moments. No lower state with moments came from a search in r²SCAN, or from a start with high spins in PBE0.", "r²SCAN had relaxed the crystal to 13.03 Å³ per atom.", "Band gap (PBE0): none, so it is a metal."]}, "run_times": {"this_calculation": ["r²SCAN single point, 5 runs (24 atoms): from 8 s (54 k-points) to 30 s (108 k-points, spin-polarised, light settings) on 4 vCPUs (AMD EPYC), summing to 1.7 min.", "r²SCAN single point, 2 runs (24 atoms, 500 k-points): 12 to 16 s each on 16 vCPUs (AMD EPYC).", "r²SCAN relaxation (24 atoms, 128 k-points, 4 steps): 10 s on 16 vCPUs (AMD EPYC).", "PBE0 single point (24 atoms, 54 k-points): 2.6 min on 16 vCPUs (Intel Xeon).", "PBE0 single point, 2 runs (24 atoms, 54 k-points, spin-polarised): 3.8 min each on 32 vCPUs.", "PBE0 relaxation (24 atoms, 54 k-points, 5 steps): 4.6 min on 16 vCPUs (AMD EPYC).", "Together these used 6.2 vCPU-hours."]}}